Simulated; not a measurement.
{"formula": "Ag5Br4F2", "space_group": "C2/m", "property": "optical response and colour of a metal", "method": {"name": "r²SCAN+rVV10", "program": "dft", "known_error": "In our tests on 21 metals, its reflectance near 633 nm missed the measured one by 4 percentage points in the median, but by 19 to 28 in copper, TiN and AuAl₂, and in an earlier test by 38 in VN."}, "notes": ["The spectrum is that of independent particles, without local fields or spin–orbit coupling. The free electrons' damping isn't calculated, but taken as 0.1 eV. The transitions between bands are smeared by 0.1 eV, and their lifetimes, which would smooth peaks and dips, are left out.", "A reflectance is a flat surface's at normal incidence, and the colour is that of its mirror reflection in daylight. They and ε are means over polarisations. The film is free-standing and has that mean ε, and the sunlight is AM1.5G. The sphere is far smaller than the wavelength, and a value for a range is a mean over photon energy. The dip is the lowest clear local minimum from 390 to 750 nm, and its place is only rough.", "r²SCAN+rVV10 puts the filled d bands of Ag too high, so any transitions from them begin too low, in a true metal by some tenths of an eV.", "The lowest plasmon is taken as the first energy at which ε₁ rises through zero with an ε₂ under 2, or under 5 if that zero is sharp. The strongest peak of energy loss can lie far higher."], "caution": "The crystal's structure or ground state is in some doubt; see the notes after the results.", "values": {"unscreened_plasma_energy_of_free_electrons_eV": 1.51, "least_unscreened_plasma_energy_over_polarisations_eV": 0.74, "polarisation_of_plasmon_and_onset": "in the direction in which the crystal conducts best", "lowest_plasmon_eV": 1.61, "interband_onset_eV": null, "width_of_clear_window_above_plasmon_eV": 0.0, "reflectance_percent": {"450 nm": 13, "550 nm": 10, "633 nm": 8, "650 nm": 8}, "permittivity_at_633_nm": {"ε1": 3.0, "ε2": 0.47}, "dip_in_reflectance": {"wavelength_nm": 640, "reflectance_percent": 8}, "interband_ε2": {"0.5 eV": 10, "0.75 eV": 5.4, "1 eV": 2.0, "1.25 eV": 1.2, "1.5 eV": 0.96, "2 eV": 0.39, "3 eV": 0.95, "5 eV": 2.9}, "colour_CIELAB": {"L*": 38, "a*": -3, "b*": -7, "C*": 8}, "sunlight_absorbed_by_an_opaque_piece_percent": 81, "daylight_through_a_10_nm_film_percent": 93, "width_of_hyperbolic_range_eV": 0.66, "absorption_of_a_small_sphere_in_water_um2_per_um3": {"400 to 700 nm": 3.5, "700 to 1350 nm": 12}, "mean_interband_ε2_from_800_to_2500_nm": 3.3}, "structure": {"cell": {"a": 11.359, "b": 6.729, "c": 6.57, "beta": 93.8}, "sites": [["Ag", "2a", 0, 0, 0], ["Ag", "8j", 0.125, 0.2707, 0.5402], ["Br", "4i", 0.2088, 0, 0.2365], ["Br", "4i", 0.5579, 0, 0.2283], ["F", "4i", 0.1005, 0, 0.7314]], "relaxed_in": "r²SCAN+rVV10", "starting_structure": "a calculated one from the Alexandria database"}, "ground_state": {"method": "r²SCAN+rVV10", "program": "dft", "energy_above_hull_meV_per_atom": 74, "magnetic_order": "none"}, "notes_on_the_results": {"notes": ["The free electrons' plasma energy is 1.51 eV (2.2 at 36° from c, 1.2 at 32° from a and 0.7 along b). The plasmon is given for light polarised in the direction in which the crystal conducts best. With the transitions between bands, the lowest plasmon lies at 1.61 eV, where that polarisation's ε₁ rises through zero and ε₂, with the free electrons' part, is 1.2.", "Up to 8 eV, the mean ε₂ of the transitions between bands has a local peak of 4.6 at 6.0 eV. For light polarised in the direction in which the crystal conducts best, the ε₂ of the transitions between bands is already over 1 at 0.3 eV, the lowest energy that is looked at, so no onset is given. But it falls under 1 higher up. Counting only energies below 5 eV, it stays there longest from 1.81 eV, and that stretch ends at 3.23 eV. It is over 1 at the plasmon, so no clear window, in which it would stay under 1, opens there.", "At 633 nm, depending on the polarisation, the reflectance runs from 2 to 12%, a contrast of 10 points.", "Between 0.5 and 5 eV, a small sphere of it in water absorbs with its most prominent peak at 1.19 eV, where its cross-section for each volume is 21 μm² per μm³ and ε is −3.7 + 2.2i for the polarisation that absorbs most. The sphere's plasmon needs ε₁ near −3.5 and a small ε₂.", "From 0.74 eV to 1.40 eV the crystal is hyperbolic: ε₁ is negative for one polarisation and positive for another, and in both larger in size than ε₂. The loss matters least at 1.04 eV, where ε is −7.7 + 2.7i at 35° from c and 3.5 + 1.0i along b. Its lower end is set by the negative ε₁, and just beyond it ε is −15 + 15i at 34° from c. Its upper end is set by the negative ε₁, and just beyond it ε is −1.6 + 1.6i at 37° from c.", "The remaining notes are on the crystal's structure and ground state.", "The crystal's relaxation moved far from the starting structure.", "By the formula's charges, there are holes on its Ag or its anions, which r²SCAN+rVV10 may spread too far. So the real crystal may have moments or a gap, as most other salts with such holes do in our calculations."]}, "run_times": {"this_property": ["r²SCAN+rVV10 single point with independent-particle optics (11 atoms, 240 k-points, 120-point k-mesh for the optics, 140 bands, k·p interpolation between the k-points): 57 s on 16 vCPUs (Intel Xeon)."]}}